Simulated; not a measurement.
{"formula": "YGaS3", "space_group": "Ama2", "property": "point defect", "of": {"defect": "Y vacancy"}, "method": {"name": "r²SCAN+rVV10 supercell at one k-point, searched from several starting structures in PBEsol, corrected for its size, and set against HSE06's band edges", "program": "VASP 6.6.1, with our DFT code for the band edges and the permittivity, and pydefect 0.10.1 for the correction"}, "notes": ["Charges from +3 to −3 were calculated, in a supercell of 50 atoms whose images lie 10.0 Å apart. There, at one mean-value k-point, away from Γ, VASP relaxed 52 defect structures with PBEsol, and then, with r²SCAN+rVV10, the best at each charge that the defect held. A relaxation stops, often at its first step in the second functional, once it is predicted to gain under 4 meV more in the first or 8 meV in the second, and that gain is counted. One that runs out of steps may have up to 50 meV left. The size correction (after Kumagai and Oba) uses a static permittivity of 5.8 to 11.4 by axis.", "Only the nearest neighbours are listed, so longer bonds may be left out.", "The remaining notes are on the crystal's structure and ground state.", "The gap in r²SCAN+rVV10 is typically 20 to 30% too narrow, by our tests."], "caution": "Some of these results are doubtful; see the notes after them.", "values": {"stable_charges": null, "transition_levels": null, "formation_energy_with_fermi_level_at_valence_band_top_eV": null, "formation_energy_with_fermi_level_in_mid_gap_eV": null}, "structure": {"cell": {"a": 3.861, "b": 20.722, "c": 6.328}, "sites": [["Y", "4b", 0.25, 0.1698, 0], ["Ga", "4b", 0.25, 0.3834, 0.0646], ["S", "4b", 0.25, 0.0713, 0.7063], ["S", "4b", 0.25, 0.2822, 0.2301], ["S", "4b", 0.25, 0.39, 0.7133]], "relaxed_in": "r²SCAN+rVV10", "starting_structure": "a calculated one from the Alexandria database"}, "ground_state": {"method": "r²SCAN+rVV10", "program": "our DFT code", "energy_above_hull_meV_per_atom": 63, "magnetic_order": "none"}, "notes_on_the_results": {"notes": ["The band edges are HSE06's, by our DFT code, 2.8 eV apart. Aligned by the mean electrostatic potential, HSE06's valence-band top lies 0.38 eV below r²SCAN+rVV10's, and its conduction-band bottom 0.24 eV above r²SCAN+rVV10's, whose gap is 2.22 eV with the supercell's settings. Unless it is said below, a deep level stays put while those edges move, so its depth changes by that edge's shift.", "The defect's levels aren't settled, since at a charge of +3 the whole cell rearranged. Started from the same rearrangement, the perfect supercell gains nothing that matters in PBEsol, so the rearrangement is the defect's own, and reaches too far for this cell.", "The study goes on without counting those runs of the defect, so none of the numbers below is settled. That leaves no calculated state at a charge of +3, though one there may be stable. It may lie far lower, so any formation energy below may be far too high, and any charge beyond those that were calculated is a guess. As the Fermi level rises through the gap, the defect's charge goes from +2 to +1, then −1, then −2, then −3. (+2/+1) lies 0.28 eV above the valence-band top and 2.56 eV below the conduction-band bottom. (+1/−1) lies 1.48 eV above the valence-band top and 1.37 eV below the conduction-band bottom. It takes more than one electron at once (negative U), and there the charge 0 lies 0.33 eV higher. (−1/−2) lies 1.65 eV above the valence-band top and 1.19 eV below the conduction-band bottom. (−2/−3) lies 1.77 eV above the valence-band top and 1.08 eV below the conduction-band bottom.", "At a charge of −3, its 6 nearest S (at first 2.66 to 2.76 Å away) move by up to 0.2 Å outwards and 0.2 Å inwards. At a charge of −2, with one unpaired electron and 83% of the atoms' spin on two S, its 6 nearest S (at first 2.66 to 2.76 Å away) move by up to 0.3 Å outwards and 0.2 Å inwards. At a charge of −1, one S atom nearby moves 2.7 Å, into the empty site, and then has 1 S at 2.06 Å, while one other S atom moves 1.4 Å. At a charge of +1, one S atom nearby moves 2.8 Å, into the empty site, and then has 2 S at 2.08 Å. At a charge of +2, with one unpaired electron and 58% of the atoms' spin on two S, one S atom nearby moves 3.1 Å, into the empty site, and then has 2 S at 2.06 Å.", "Formation energy, not settled: 2.17 eV with the Fermi level in mid-gap (0.47 eV at the valence-band top and −1.40 eV at the conduction-band bottom), under the conditions of growth that favour the defect most, with a chemical potential, counted from the element at 0 K, of −6.07 eV for Y, in equilibrium with solid Ga₂S₃ from the Materials Project, solid Y₃GaS₆ from the Materials Project and solid YS₂ (structure by analogy). Under the conditions that favour it least, it costs 1.44 eV more. Where the energy is below zero, the defect would form until it had moved the Fermi level. These energies put the crystal 63 meV per atom above its competing phases of other formulas, so it is taken as level with them, which narrows the chemical potentials' range or fixes them.", "At a charge of −2 the defect can capture a hole from the valence-band top, which frees 1.65 eV. Its luminescence isn't settled, since its levels aren't, so these numbers are only for information. The atoms then rearrange, by 26.7 amu^½ Å in mass-weighted distance, and give 1.10 eV to phonons, so the emission peaks at 0.56 eV. Of that relaxation, 0.17 eV is the correction for the cell's size, mostly for the ions' polarisation beyond it. The motion and its forces are only those within the cell. An atom moves by 1.5 Å or more, so that distance is too long if a like site lies nearer. By the forces that set off that motion, the phonons' mean energy is 7 meV, and so the Huang–Rhys factor is 155. That makes the band 0.21 eV wide at half its height in the cold, and 0.56 eV at 300 K. The two states' parabolas cross 0.07 eV up, which is the classical barrier to capture without light. Any error in HSE06's gap passes into these energies.", "At a charge of +3, +2, +1 and −1 at least one starting structure didn't settle, or rearranged the whole cell, and is left out. At a charge of −1 or above, the vacancy's holes can bond the anions around it in many ways. So further starting structures brought those anions together, or moved one towards the empty site. The most promising new structures, if any, were also relaxed in r²SCAN+rVV10, and count where it finds them clearly lower. A still lower one isn't ruled out. That near the valence-band top, and at so high a charge, (+2/+1) may not lie in the gap at all, given the error of the correction for the cell's size.", "These further numbers aren't settled. A state at a charge of +3 isn't counted, since the whole cell rearranged. If it is counted, then by r²SCAN+rVV10's own states, at +3, +2, +1, 0, −1, −2 and −3, (+3/+1) lies 0.31 eV above the valence-band top."], "on_the_method": {"known_error": "This sort of defect wasn't checked systematically, but donors' levels deeper than 0.1 eV were 0.4 eV from measured ones on average, and anion vacancies' 0.6 eV; formation energies were 0.5 eV off for Schottky and Frenkel pairs, nearly all in halides, and a like calculation of neutral oxygen vacancies was 0.8 eV off."}}, "run_times": {"this_property": ["Our DFT code, r²SCAN single point, 2 runs (10 atoms): 8 s (36 k-points) and 15 s (144 k-points) on 4 vCPUs (AMD EPYC).", "Our DFT code, r²SCAN single point with band energies, 2 runs (10 atoms, 36 k-points): 12 s (bands at 9 k-points) and 25 s (bands at 61 k-points) on 4 vCPUs (AMD EPYC).", "Our DFT code, HSE06 single point with band energies (10 atoms, 36 k-points, bands at 1 k-point): 29 s on 16 vCPUs (AMD EPYC).", "Our DFT code, r²SCAN single point with band energies (10 atoms, 72 k-points, bands at 4 k-points): 17 s on 4 vCPUs (Intel Xeon).", "Our DFT code, r²SCAN DFPT Γ-point phonons, permittivity and Born charges with their ground state (10 atoms, 60 k-points, further k-points of its own for the field's response): 22 s on 16 vCPUs (AMD EPYC).", "pydefect, finite-size charge corrections, 59 runs: 2 to 3 s each on 4 vCPUs (AMD EPYC), summing to 2.1 min.", "Its runs, timed or not, include those on the perfect crystal, and any on an element, but not those behind its hull of competing phases."]}}